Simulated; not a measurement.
{"material": "amorphous Ta₀.₉La₀.₁O₂.₄ on 4H-SiC", "family": "amorphous insulators on GaN and silicon carbide", "design": {"channel": "4H-SiC", "host": "Ta", "guest": "La", "share": 0.1, "nitrogen": 0}, "what": "one periodic stack of amorphous Ta₀.₉La₀.₁O₂.₄ and 4H-SiC(0001), with two interfaces", "formula": "La3Ta25C120H24O79Si120", "method": "Quenched from the melt with the learned potential PET-MAD, and partly relaxed in r²SCAN with the channel's inner planes held. The barriers use this stack's line-up, HSE06 edges for the channel, and dielectric-dependent PBE0 edges for the vibrating glass. The channel is two mirrored halves, whose backs are capped with hydrogen and face each other across a gap.", "check_against_measurements": {"summary": "Barriers for holes were compared with 18 photoemission values from three groups, mostly of simple oxides on GaN. A change of insulator within one group's values was 0.63 eV off, against 1.03 eV for predicting no change, but among the metal oxides alone it was hardly better than predicting no change. Barriers for electrons failed the same check (1.6 eV off, no better than no change), and oxynitrides, the interface's own dipole and the other properties are unchecked.", "properties": {"barrier for holes": {"bar": "missed, with an error in a change of 0.63 eV, where 0.5 was allowed and predicting no change gives 1.03", "least_change_taken_as_resolved": "0.65 eV"}}, "failed": {"barrier for electrons": "an error in a change of 1.63 eV, against a bar of 0.50 and 1.60 for predicting no change"}}, "known_limit": "Against 12 measured cases on GaN and SiC, ten of this method's conduction edges were within about 0.8 eV, as often high as low. MgO's was about 3 eV too low, and that of an oxide of Al and Ti 1.5 eV too high. So a change in the barrier for electrons between insulators was no better than predicting none.", "caveats": ["By our own rule, a cell is partly crystallised if its cations' strongest Bragg peak is over half a perfect crystal's. Glassy ones have 0.15 to 0.4 of it, and some lie between.", "The hybrid's gaps of these glasses can miss those of real films by about 2 eV either way. Silica's is 9.9 eV against a measured 8.9 (Afanas'ev and Stesmans, 2000), and MgO's barriers on GaN are 2.3 eV for holes and 0.1 for electrons, against a measured 1.2 and 2.8 (Supardan and colleagues, 2019)."], "quench_ps": 13.8, "partly_crystallised": false, "strongest_bragg_peak_of_the_cations": 0.342, "barriers_ev": {"electrons": 0.215, "holes": 2.221}, "r2scan_gap_at_one_k_point_ev": 2.006, "largest_force_left_ev_angstrom": 0.666, "structure_from_learned_potential": {"lattice_angstrom": [[9.228, 5.328, 0.0], [-9.228, 5.328, 0.0], [0.0, 0.0, 46.442]], "sites_fractional": [["Si", 0.0019, 0.5044, 0.5903], ["Si", 0.1643, 0.8423, 0.5903], ["Si", 0.9997, 0.007, 0.5898], ["Si", 0.1674, 0.341, 0.5911], ["Si", 0.3347, 0.675, 0.5904], ["Si", 0.3332, 0.1738, 0.5901], ["Si", 0.5054, 0.5085, 0.5906], ["Si", 0.6709, 0.8365, 0.5895], ["Si", 0.4979, 0.0024, 0.5895], ["Si", 0.6614, 0.3358, 0.5921], ["Si", 0.8339, 0.6698, 0.5888], ["Si", 0.8358, 0.171, 0.5895], ["C", 0.1673, 0.6746, 0.5771], ["C", 0.3326, 0.0055, 0.5765], ["C", 0.1669, 0.1735, 0.5771], ["C", 0.3353, 0.5066, 0.578], ["C", 0.5022, 0.8374, 0.5769], ["C", 0.4997, 0.3389, 0.5768], ["C", 0.6681, 0.6701, 0.5752], ["C", 0.8341, 0.0045, 0.576], ["C", 0.6665, 0.1706, 0.5779], ["C", 0.8322, 0.4999, 0.5776], ["C", 0.9997, 0.8397, 0.5764], ["C", 0.0015, 0.338, 0.5763], ["Si", 0.1668, 0.6682, 0.5362], ["Si", 0.3329, 0.0008, 0.5359], ["Si", 0.1667, 0.1681, 0.5361], ["Si", 0.3337, 0.501, 0.5365], ["Si", 0.5002, 0.8336, 0.536], ["Si", 0.5001, 0.3345, 0.5362], ["Si", 0.6666, 0.6669, 0.5354], ["Si", 0.8335, 0.0005, 0.5357], ["Si", 0.6666, 0.1677, 0.5364], ["Si", 0.8326, 0.4992, 0.5364], ["Si", 0.0001, 0.8346, 0.5358], ["Si", 0.0004, 0.3341, 0.5359], ["C", 0.1667, 0.5, 0.5224], ["C", 0.3333, 0.8333, 0.5224], ["C", 0.1667, 1.0, 0.5224], ["C", 0.3333, 0.3333, 0.5224], ["C", 0.5, 0.6667, 0.5224], ["C", 0.5, 0.1667, 0.5224], ["C", 0.6667, 0.5, 0.5224], ["C", 0.8333, 0.8333, 0.5224], ["C", 0.6667, 1.0, 0.5224], ["C", 0.8333, 0.3333, 0.5224], ["C", 0.0, 0.6667, 0.5224], ["C", 0.0, 0.1667, 0.5224], ["Si", 0.1667, 0.5, 0.4816], ["Si", 0.3333, 0.8333, 0.4816], ["Si", 0.1667, 1.0, 0.4816], ["Si", 0.3333, 0.3333, 0.4816], ["Si", 0.5, 0.6667, 0.4816], ["Si", 0.5, 0.1667, 0.4816], ["Si", 0.6667, 0.5, 0.4816], ["Si", 0.8333, 0.8333, 0.4816], ["Si", 0.6667, 1.0, 0.4816], ["Si", 0.8333, 0.3333, 0.4816], ["Si", 0.0, 0.6667, 0.4816], ["Si", 0.0, 0.1667, 0.4816], ["C", 0.1667, 0.6667, 0.4681], ["C", 0.3333, 0.0, 0.4681], ["C", 0.1667, 0.1667, 0.4681], ["C", 0.3333, 0.5, 0.4681], ["C", 0.5, 0.8333, 0.4681], ["C", 0.5, 0.3333, 0.4681], ["C", 0.6667, 0.6667, 0.4681], ["C", 0.8333, 0.0, 0.4681], ["C", 0.6667, 0.1667, 0.4681], ["C", 0.8333, 0.5, 0.4681], ["C", 0.0, 0.8333, 0.4681], ["C", 0.0, 0.3333, 0.4681], ["Si", 0.1667, 0.6667, 0.4274], ["Si", 0.3333, 0.0, 0.4274], ["Si", 0.1667, 0.1667, 0.4274], ["Si", 0.3333, 0.5, 0.4274], ["Si", 0.5, 0.8333, 0.4274], ["Si", 0.5, 0.3333, 0.4274], ["Si", 0.6667, 0.6667, 0.4274], ["Si", 0.8333, 0.0, 0.4274], ["Si", 0.6667, 0.1667, 0.4274], ["Si", 0.8333, 0.5, 0.4274], ["Si", 0.0, 0.8333, 0.4274], ["Si", 0.0, 0.3333, 0.4274], ["C", 1.0, 0.5, 0.414], ["C", 0.1667, 0.8333, 0.414], ["C", 0.0, 0.0, 0.414], ["C", 0.1667, 0.3333, 0.414], ["C", 0.3333, 0.6667, 0.414], ["C", 0.3333, 0.1667, 0.414], ["C", 0.5, 0.5, 0.414], ["C", 0.6667, 0.8333, 0.414], ["C", 0.5, 1.0, 0.414], ["C", 0.6667, 0.3333, 0.414], ["C", 0.8333, 0.6667, 0.414], ["C", 0.8333, 0.1667, 0.414], ["Si", 1.0, 0.5, 0.3732], ["Si", 0.1667, 0.8333, 0.3732], ["Si", 0.0, 0.0, 0.3732], ["Si", 0.1667, 0.3333, 0.3732], ["Si", 0.3333, 0.6667, 0.3732], ["Si", 0.3333, 0.1667, 0.3732], ["Si", 0.5, 0.5, 0.3732], ["Si", 0.6667, 0.8333, 0.3732], ["Si", 0.5, 1.0, 0.3732], ["Si", 0.6667, 0.3333, 0.3732], ["Si", 0.8333, 0.6667, 0.3732], ["Si", 0.8333, 0.1667, 0.3732], ["C", 0.1667, 0.6667, 0.3596], ["C", 0.3333, 0.0, 0.3596], ["C", 0.1667, 0.1667, 0.3596], ["C", 0.3333, 0.5, 0.3596], ["C", 0.5, 0.8333, 0.3596], ["C", 0.5, 0.3333, 0.3596], ["C", 0.6667, 0.6667, 0.3596], ["C", 0.8333, 0.0, 0.3596], ["C", 0.6667, 0.1667, 0.3596], ["C", 0.8333, 0.5, 0.3596], ["C", 0.0, 0.8333, 0.3596], ["C", 0.0, 0.3333, 0.3596], ["H", 0.1667, 0.6667, 0.3366], ["H", 0.3333, 0.0, 0.3366], ["H", 0.1667, 0.1667, 0.3366], ["H", 0.3333, 0.5, 0.3366], ["H", 0.5, 0.8333, 0.3366], ["H", 0.5, 0.3333, 0.3366], ["H", 0.6667, 0.6667, 0.3366], ["H", 0.8333, 0.0, 0.3366], ["H", 0.6667, 0.1667, 0.3366], ["H", 0.8333, 0.5, 0.3366], ["H", 0.0, 0.8333, 0.3366], ["H", 0.0, 0.3333, 0.3366], ["Si", 0.9997, 0.4986, 0.0003], ["Si", 0.1719, 0.8342, 0.9984], ["Si", 1.0, 0.9997, 0.9976], ["Si", 0.1699, 0.3315, 0.9997], ["Si", 0.3305, 0.6626, 0.9996], ["Si", 0.3359, 0.1671, 0.0009], ["Si", 0.5022, 0.501, 1.0], ["Si", 0.668, 0.8316, 0.9995], ["Si", 0.5032, 0.0019, 0.0002], ["Si", 0.6712, 0.3361, 0.9989], ["Si", 0.8334, 0.6657, 0.9983], ["Si", 0.8339, 0.1664, 0.9988], ["C", 0.1666, 0.6667, 0.0133], ["C", 0.3349, 1.0, 0.0133], ["C", 0.1677, 0.165, 0.0134], ["C", 0.335, 0.4992, 0.0135], ["C", 0.4995, 0.8317, 0.0125], ["C", 0.5031, 0.3344, 0.0132], ["C", 0.6684, 0.6658, 0.0134], ["C", 0.8334, 0.9992, 0.013], ["C", 0.6682, 0.1685, 0.0131], ["C", 0.8351, 0.5012, 0.0134], ["C", 0.0026, 0.8326, 0.0114], ["C", 0.003, 0.3332, 0.0129], ["Si", 0.1664, 0.6669, 0.054], ["Si", 0.3332, 0.9998, 0.0541], ["Si", 0.1663, 0.1661, 0.054], ["Si", 0.3336, 0.4998, 0.0541], ["Si", 0.5001, 0.833, 0.0537], ["Si", 0.5008, 0.3337, 0.0541], ["Si", 0.6672, 0.6666, 0.054], ["Si", 0.8334, 0.9999, 0.0536], ["Si", 0.6671, 0.1672, 0.0538], ["Si", 0.8336, 0.5004, 0.0539], ["Si", 0.0004, 0.8332, 0.0531], ["Si", 0.0006, 0.3331, 0.0538], ["C", 0.1667, 0.5, 0.0677], ["C", 0.3333, 0.8333, 0.0677], ["C", 0.1667, 1.0, 0.0677], ["C", 0.3333, 0.3333, 0.0677], ["C", 0.5, 0.6667, 0.0677], ["C", 0.5, 0.1667, 0.0677], ["C", 0.6667, 0.5, 0.0677], ["C", 0.8333, 0.8333, 0.0677], ["C", 0.6667, 1.0, 0.0677], ["C", 0.8333, 0.3333, 0.0677], ["C", 0.0, 0.6667, 0.0677], ["C", 0.0, 0.1667, 0.0677], ["Si", 0.1667, 0.5, 0.1084], ["Si", 0.3333, 0.8333, 0.1084], ["Si", 0.1667, 1.0, 0.1084], ["Si", 0.3333, 0.3333, 0.1084], ["Si", 0.5, 0.6667, 0.1084], ["Si", 0.5, 0.1667, 0.1084], ["Si", 0.6667, 0.5, 0.1084], ["Si", 0.8333, 0.8333, 0.1084], ["Si", 0.6667, 1.0, 0.1084], ["Si", 0.8333, 0.3333, 0.1084], ["Si", 0.0, 0.6667, 0.1084], ["Si", 0.0, 0.1667, 0.1084], ["C", 0.1667, 0.6667, 0.122], ["C", 0.3333, 0.0, 0.122], ["C", 0.1667, 0.1667, 0.122], ["C", 0.3333, 0.5, 0.122], ["C", 0.5, 0.8333, 0.122], ["C", 0.5, 0.3333, 0.122], ["C", 0.6667, 0.6667, 0.122], ["C", 0.8333, 0.0, 0.122], ["C", 0.6667, 0.1667, 0.122], ["C", 0.8333, 0.5, 0.122], ["C", 0.0, 0.8333, 0.122], ["C", 0.0, 0.3333, 0.122], ["Si", 0.1667, 0.6667, 0.1627], ["Si", 0.3333, 0.0, 0.1627], ["Si", 0.1667, 0.1667, 0.1627], ["Si", 0.3333, 0.5, 0.1627], ["Si", 0.5, 0.8333, 0.1627], ["Si", 0.5, 0.3333, 0.1627], ["Si", 0.6667, 0.6667, 0.1627], ["Si", 0.8333, 0.0, 0.1627], ["Si", 0.6667, 0.1667, 0.1627], ["Si", 0.8333, 0.5, 0.1627], ["Si", 0.0, 0.8333, 0.1627], ["Si", 0.0, 0.3333, 0.1627], ["C", 1.0, 0.5, 0.1761], ["C", 0.1667, 0.8333, 0.1761], ["C", 0.0, 0.0, 0.1761], ["C", 0.1667, 0.3333, 0.1761], ["C", 0.3333, 0.6667, 0.1761], ["C", 0.3333, 0.1667, 0.1761], ["C", 0.5, 0.5, 0.1761], ["C", 0.6667, 0.8333, 0.1761], ["C", 0.5, 1.0, 0.1761], ["C", 0.6667, 0.3333, 0.1761], ["C", 0.8333, 0.6667, 0.1761], ["C", 0.8333, 0.1667, 0.1761], ["Si", 1.0, 0.5, 0.2169], ["Si", 0.1667, 0.8333, 0.2169], ["Si", 0.0, 0.0, 0.2169], ["Si", 0.1667, 0.3333, 0.2169], ["Si", 0.3333, 0.6667, 0.2169], ["Si", 0.3333, 0.1667, 0.2169], ["Si", 0.5, 0.5, 0.2169], ["Si", 0.6667, 0.8333, 0.2169], ["Si", 0.5, 1.0, 0.2169], ["Si", 0.6667, 0.3333, 0.2169], ["Si", 0.8333, 0.6667, 0.2169], ["Si", 0.8333, 0.1667, 0.2169], ["C", 0.1667, 0.6667, 0.2304], ["C", 0.3333, 0.0, 0.2304], ["C", 0.1667, 0.1667, 0.2304], ["C", 0.3333, 0.5, 0.2304], ["C", 0.5, 0.8333, 0.2304], ["C", 0.5, 0.3333, 0.2304], ["C", 0.6667, 0.6667, 0.2304], ["C", 0.8333, 0.0, 0.2304], ["C", 0.6667, 0.1667, 0.2304], ["C", 0.8333, 0.5, 0.2304], ["C", 0.0, 0.8333, 0.2304], ["C", 0.0, 0.3333, 0.2304], ["H", 0.1667, 0.6667, 0.2535], ["H", 0.3333, 0.0, 0.2535], ["H", 0.1667, 0.1667, 0.2535], ["H", 0.3333, 0.5, 0.2535], ["H", 0.5, 0.8333, 0.2535], ["H", 0.5, 0.3333, 0.2535], ["H", 0.6667, 0.6667, 0.2535], ["H", 0.8333, 0.0, 0.2535], ["H", 0.6667, 0.1667, 0.2535], ["H", 0.8333, 0.5, 0.2535], ["H", 0.0, 0.8333, 0.2535], ["H", 0.0, 0.3333, 0.2535], ["O", 0.1075, 0.127, 0.6737], ["Ta", 0.2596, 0.6135, 0.8184], ["Ta", 0.8297, 0.7124, 0.8137], ["O", 0.687, 0.3559, 0.9639], ["Ta", 0.0347, 0.2686, 0.7845], ["O", 0.684, 0.8284, 0.6242], ["O", 0.9067, 0.5864, 0.7275], ["O", 0.679, 0.5542, 0.8356], ["O", 0.3152, 0.9377, 0.7896], ["O", 0.5159, 0.6449, 0.9131], ["O", 0.1574, 0.4107, 0.8128], ["O", 0.6311, 0.0316, 0.8532], ["O", 0.6258, 0.3693, 0.7537], ["O", 0.0277, 0.8414, 0.8199], ["O", 0.7798, 0.3273, 0.908], ["Ta", 0.1572, 0.5821, 0.9341], ["O", 0.7959, 0.8465, 0.8439], ["Ta", 0.9565, 0.1645, 0.6573], ["O", 0.1865, 0.3274, 0.9643], ["O", 0.0223, 0.3488, 0.6728], ["O", 0.0066, 0.022, 0.6254], ["Ta", 0.6613, 0.1051, 0.7083], ["O", 0.1785, 0.2964, 0.7598], ["Ta", 0.4535, 0.7029, 0.7052], ["O", 0.4696, 0.8822, 0.6814], ["O", 0.1373, 0.4298, 0.9154], ["O", 0.6639, 0.8137, 0.9646], ["O", 0.7822, 0.8715, 0.9089], ["O", 0.8858, 0.8454, 0.6672], ["Ta", 0.4234, 0.8891, 0.7625], ["O", 0.4974, 0.0042, 0.965], ["O", 0.1069, 0.6526, 0.8197], ["O", 0.1603, 0.862, 0.6261], ["O", 0.5169, 0.2047, 0.8733], ["O", 0.7528, 0.7797, 0.7863], ["O", 0.504, 0.0509, 0.7367], ["La", 0.9558, 0.1372, 0.9292], ["O", 0.8514, 0.1687, 0.6246], ["O", 0.7838, 0.272, 0.727], ["O", 0.3086, 0.7564, 0.9134], ["O", 0.4502, 0.3346, 0.9086], ["Ta", 0.476, 0.4642, 0.83], ["Ta", 0.6883, 0.6803, 0.6488], ["O", 0.328, 0.6846, 0.6263], ["Ta", 0.3602, 0.9276, 0.9346], ["O", 0.5989, 0.9187, 0.7775], ["Ta", 0.6878, 0.7119, 0.9322], ["Ta", 0.3399, 0.8628, 0.6537], ["O", 0.4263, 0.6068, 0.8391], ["O", 0.2773, 0.0164, 0.852], ["O", 0.0809, 0.8464, 0.6926], ["O", 0.337, 0.6923, 0.7842], ["Ta", 0.8858, 0.7225, 0.7034], ["O", 0.3414, 0.7955, 0.8431], ["Ta", 0.3072, 0.1682, 0.8831], ["La", 0.5378, 0.8071, 0.8771], ["O", 0.1777, 0.6888, 0.6676], ["Ta", 0.2232, 0.8703, 0.8263], ["O", 0.6432, 0.912, 0.7232], ["Ta", 0.8193, 0.4431, 0.7564], ["Ta", 0.749, 0.9028, 0.756], ["O", 0.1639, 0.3554, 0.6267], ["Ta", 0.0945, 0.9594, 0.6582], ["O", 0.333, 0.1806, 0.6254], ["O", 0.5027, 0.6093, 0.7327], ["O", 0.9993, 0.0051, 0.9634], ["O", 0.4939, 0.4925, 0.964], ["O", 0.8318, 0.8154, 0.7302], ["O", 0.846, 0.5812, 0.7873], ["O", 0.3484, 0.179, 0.9648], ["O", 0.3017, 0.0248, 0.9106], ["O", 0.4764, 0.9873, 0.6246], ["O", 0.4467, 0.4262, 0.7924], ["Ta", 0.8177, 0.4824, 0.9334], ["O", 0.8348, 0.1727, 0.9645], ["O", 0.7281, 0.567, 0.9138], ["O", 0.5997, 0.1764, 0.6782], ["O", 0.8316, 0.6717, 0.6234], ["O", 0.2029, 0.8427, 0.9626], ["O", 0.9319, 0.3659, 0.7751], ["O", 0.0901, 0.0747, 0.8687], ["O", 0.3129, 0.0213, 0.6674], ["Ta", 0.4792, 0.2288, 0.6566], ["O", 0.3049, 0.6424, 0.9649], ["O", 0.5497, 0.0064, 0.9092], ["O", 0.0068, 0.6074, 0.9172], ["O", 0.5951, 0.7261, 0.6777], ["O", 0.7414, 0.5823, 0.6798], ["O", 0.5309, 0.5309, 0.6259], ["O", 0.0235, 0.5078, 0.625], ["O", 0.3445, 0.7609, 0.7314], ["O", 0.8186, 0.6547, 0.9629], ["O", 0.4488, 0.3306, 0.6831], ["La", 0.4159, 0.3723, 0.7406], ["O", 0.6313, 0.3252, 0.627], ["O", 0.8057, 0.0833, 0.6825], ["Ta", 0.9213, 0.0452, 0.853], ["Ta", 0.3473, 0.3233, 0.9418], ["O", 0.1957, 0.2024, 0.9142], ["O", 0.865, 0.1418, 0.8793], ["O", 0.9686, 0.1309, 0.8163], ["O", 0.308, 0.5499, 0.6833], ["Ta", 0.1638, 0.515, 0.6529], ["Ta", 0.653, 0.1572, 0.8832], ["O", 0.9947, 0.5009, 0.9645], ["O", 0.8949, 0.0859, 0.7609], ["O", 0.3485, 0.3046, 0.8511]]}, "structure_after_r2scan": {"lattice_angstrom": [[9.228, 5.328, 0.0], [-9.228, 5.328, 0.0], [0.0, 0.0, 46.442]], "sites_fractional": [["Si", 0.9985, 0.4997, 0.5904], ["Si", 0.1619, 0.8374, 0.5902], ["Si", 0.9973, 0.0025, 0.5899], ["Si", 0.1667, 0.3378, 0.5906], ["Si", 0.3321, 0.67, 0.5906], ["Si", 0.3309, 0.1691, 0.5903], ["Si", 0.5029, 0.5041, 0.5902], ["Si", 0.6685, 0.8327, 0.5899], ["Si", 0.4952, 0.9979, 0.5903], ["Si", 0.659, 0.331, 0.5924], ["Si", 0.8319, 0.6662, 0.589], ["Si", 0.8336, 0.1668, 0.5898], ["C", 0.1648, 0.67, 0.5773], ["C", 0.3309, 0.0017, 0.5767], ["C", 0.1649, 0.1696, 0.5773], ["C", 0.3341, 0.5035, 0.5776], ["C", 0.5, 0.8338, 0.5773], ["C", 0.4977, 0.3349, 0.577], ["C", 0.6665, 0.6674, 0.5754], ["C", 0.832, 0.0008, 0.5763], ["C", 0.6643, 0.1665, 0.5784], ["C", 0.8298, 0.4965, 0.5778], ["C", 0.9978, 0.8359, 0.5765], ["C", 0.9993, 0.3342, 0.5765], ["Si", 0.1664, 0.6675, 0.5362], ["Si", 0.3328, 0.0002, 0.536], ["Si", 0.1663, 0.1674, 0.5362], ["Si", 0.3336, 0.5007, 0.5363], ["Si", 0.5, 0.8331, 0.5362], ["Si", 0.4999, 0.3338, 0.5362], ["Si", 0.6664, 0.6666, 0.5355], ["Si", 0.8331, 0.9999, 0.5358], ["Si", 0.6662, 0.1668, 0.5366], ["Si", 0.8321, 0.4984, 0.5364], ["Si", 0.9998, 0.834, 0.5358], ["Si", 0.9999, 0.3333, 0.536], ["C", 0.1667, 0.5, 0.5224], ["C", 0.3333, 0.8333, 0.5224], ["C", 0.1667, 1.0, 0.5224], ["C", 0.3333, 0.3333, 0.5224], ["C", 0.5, 0.6667, 0.5224], ["C", 0.5, 0.1667, 0.5224], ["C", 0.6667, 0.5, 0.5224], ["C", 0.8333, 0.8333, 0.5224], ["C", 0.6667, 1.0, 0.5224], ["C", 0.8333, 0.3333, 0.5224], ["C", 0.0, 0.6667, 0.5224], ["C", 0.0, 0.1667, 0.5224], ["Si", 0.1667, 0.5, 0.4816], ["Si", 0.3333, 0.8333, 0.4816], ["Si", 0.1667, 1.0, 0.4816], ["Si", 0.3333, 0.3333, 0.4816], ["Si", 0.5, 0.6667, 0.4816], ["Si", 0.5, 0.1667, 0.4816], ["Si", 0.6667, 0.5, 0.4816], ["Si", 0.8333, 0.8333, 0.4816], ["Si", 0.6667, 1.0, 0.4816], ["Si", 0.8333, 0.3333, 0.4816], ["Si", 0.0, 0.6667, 0.4816], ["Si", 0.0, 0.1667, 0.4816], ["C", 0.1667, 0.6667, 0.4681], ["C", 0.3333, 0.0, 0.4681], ["C", 0.1667, 0.1667, 0.4681], ["C", 0.3333, 0.5, 0.4681], ["C", 0.5, 0.8333, 0.4681], ["C", 0.5, 0.3333, 0.4681], ["C", 0.6667, 0.6667, 0.4681], ["C", 0.8333, 0.0, 0.4681], ["C", 0.6667, 0.1667, 0.4681], ["C", 0.8333, 0.5, 0.4681], ["C", 0.0, 0.8333, 0.4681], ["C", 0.0, 0.3333, 0.4681], ["Si", 0.1667, 0.6667, 0.4274], ["Si", 0.3333, 0.0, 0.4274], ["Si", 0.1667, 0.1667, 0.4274], ["Si", 0.3333, 0.5, 0.4274], ["Si", 0.5, 0.8333, 0.4274], ["Si", 0.5, 0.3333, 0.4274], ["Si", 0.6667, 0.6667, 0.4274], ["Si", 0.8333, 0.0, 0.4274], ["Si", 0.6667, 0.1667, 0.4274], ["Si", 0.8333, 0.5, 0.4274], ["Si", 0.0, 0.8333, 0.4274], ["Si", 0.0, 0.3333, 0.4274], ["C", 1.0, 0.5, 0.414], ["C", 0.1667, 0.8333, 0.414], ["C", 0.0, 0.0, 0.414], ["C", 0.1667, 0.3333, 0.414], ["C", 0.3333, 0.6667, 0.414], ["C", 0.3333, 0.1667, 0.414], ["C", 0.5, 0.5, 0.414], ["C", 0.6667, 0.8333, 0.414], ["C", 0.5, 1.0, 0.414], ["C", 0.6667, 0.3333, 0.414], ["C", 0.8333, 0.6667, 0.414], ["C", 0.8333, 0.1667, 0.414], ["Si", 1.0, 0.5, 0.3732], ["Si", 0.1667, 0.8333, 0.3732], ["Si", 0.0, 0.0, 0.3732], ["Si", 0.1667, 0.3333, 0.3732], ["Si", 0.3333, 0.6667, 0.3732], ["Si", 0.3333, 0.1667, 0.3732], ["Si", 0.5, 0.5, 0.3732], ["Si", 0.6667, 0.8333, 0.3732], ["Si", 0.5, 1.0, 0.3732], ["Si", 0.6667, 0.3333, 0.3732], ["Si", 0.8333, 0.6667, 0.3732], ["Si", 0.8333, 0.1667, 0.3732], ["C", 0.1667, 0.6667, 0.3596], ["C", 0.3333, 0.0, 0.3596], ["C", 0.1667, 0.1667, 0.3596], ["C", 0.3333, 0.5, 0.3596], ["C", 0.5, 0.8333, 0.3596], ["C", 0.5, 0.3333, 0.3596], ["C", 0.6667, 0.6667, 0.3596], ["C", 0.8333, 0.0, 0.3596], ["C", 0.6667, 0.1667, 0.3596], ["C", 0.8333, 0.5, 0.3596], ["C", 0.0, 0.8333, 0.3596], ["C", 0.0, 0.3333, 0.3596], ["H", 0.1667, 0.6667, 0.3366], ["H", 0.3333, 0.0, 0.3366], ["H", 0.1667, 0.1667, 0.3366], ["H", 0.3333, 0.5, 0.3366], ["H", 0.5, 0.8333, 0.3366], ["H", 0.5, 0.3333, 0.3366], ["H", 0.6667, 0.6667, 0.3366], ["H", 0.8333, 0.0, 0.3366], ["H", 0.6667, 0.1667, 0.3366], ["H", 0.8333, 0.5, 0.3366], ["H", 0.0, 0.8333, 0.3366], ["H", 0.0, 0.3333, 0.3366], ["Si", 0.9968, 0.4976, 0.0016], ["Si", 0.1685, 0.8344, 0.9992], ["Si", 0.9997, 0.999, 0.9993], ["Si", 0.1652, 0.3346, 0.9996], ["Si", 0.3304, 0.6645, 0.0008], ["Si", 0.3322, 0.1753, 0.9982], ["Si", 0.5, 0.4994, 0.0004], ["Si", 0.6673, 0.8305, 0.9996], ["Si", 0.4994, 0.0019, 0.9999], ["Si", 0.6682, 0.334, 0.0005], ["Si", 0.8311, 0.6655, 0.9997], ["Si", 0.8329, 0.1656, 0.9993], ["C", 0.165, 0.6668, 0.0136], ["C", 0.3326, 0.0047, 0.012], ["C", 0.1654, 0.1682, 0.013], ["C", 0.3333, 0.4997, 0.0136], ["C", 0.4995, 0.8333, 0.0124], ["C", 0.5008, 0.3338, 0.0132], ["C", 0.6656, 0.665, 0.0138], ["C", 0.8321, 0.9983, 0.0132], ["C", 0.6661, 0.1662, 0.0132], ["C", 0.8328, 0.5007, 0.014], ["C", 0.0005, 0.8317, 0.0124], ["C", 0.9995, 0.3327, 0.0137], ["Si", 0.166, 0.6668, 0.0543], ["Si", 0.3329, 0.0015, 0.0535], ["Si", 0.1665, 0.1669, 0.0537], ["Si", 0.3332, 0.4996, 0.0542], ["Si", 0.5002, 0.8334, 0.0538], ["Si", 0.4999, 0.333, 0.054], ["Si", 0.6665, 0.6663, 0.0542], ["Si", 0.833, 0.9996, 0.0538], ["Si", 0.6665, 0.1663, 0.054], ["Si", 0.8332, 0.5003, 0.0544], ["Si", 0.0001, 0.8328, 0.0536], ["Si", 0.0, 0.3327, 0.0542], ["C", 0.1667, 0.5, 0.0677], ["C", 0.3333, 0.8333, 0.0677], ["C", 0.1667, 1.0, 0.0677], ["C", 0.3333, 0.3333, 0.0677], ["C", 0.5, 0.6667, 0.0677], ["C", 0.5, 0.1667, 0.0677], ["C", 0.6667, 0.5, 0.0677], ["C", 0.8333, 0.8333, 0.0677], ["C", 0.6667, 1.0, 0.0677], ["C", 0.8333, 0.3333, 0.0677], ["C", 0.0, 0.6667, 0.0677], ["C", 0.0, 0.1667, 0.0677], ["Si", 0.1667, 0.5, 0.1084], ["Si", 0.3333, 0.8333, 0.1084], ["Si", 0.1667, 1.0, 0.1084], ["Si", 0.3333, 0.3333, 0.1084], ["Si", 0.5, 0.6667, 0.1084], ["Si", 0.5, 0.1667, 0.1084], ["Si", 0.6667, 0.5, 0.1084], ["Si", 0.8333, 0.8333, 0.1084], ["Si", 0.6667, 1.0, 0.1084], ["Si", 0.8333, 0.3333, 0.1084], ["Si", 0.0, 0.6667, 0.1084], ["Si", 0.0, 0.1667, 0.1084], ["C", 0.1667, 0.6667, 0.122], ["C", 0.3333, 0.0, 0.122], ["C", 0.1667, 0.1667, 0.122], ["C", 0.3333, 0.5, 0.122], ["C", 0.5, 0.8333, 0.122], ["C", 0.5, 0.3333, 0.122], ["C", 0.6667, 0.6667, 0.122], ["C", 0.8333, 0.0, 0.122], ["C", 0.6667, 0.1667, 0.122], ["C", 0.8333, 0.5, 0.122], ["C", 0.0, 0.8333, 0.122], ["C", 0.0, 0.3333, 0.122], ["Si", 0.1667, 0.6667, 0.1627], ["Si", 0.3333, 0.0, 0.1627], ["Si", 0.1667, 0.1667, 0.1627], ["Si", 0.3333, 0.5, 0.1627], ["Si", 0.5, 0.8333, 0.1627], ["Si", 0.5, 0.3333, 0.1627], ["Si", 0.6667, 0.6667, 0.1627], ["Si", 0.8333, 0.0, 0.1627], ["Si", 0.6667, 0.1667, 0.1627], ["Si", 0.8333, 0.5, 0.1627], ["Si", 0.0, 0.8333, 0.1627], ["Si", 0.0, 0.3333, 0.1627], ["C", 1.0, 0.5, 0.1761], ["C", 0.1667, 0.8333, 0.1761], ["C", 0.0, 0.0, 0.1761], ["C", 0.1667, 0.3333, 0.1761], ["C", 0.3333, 0.6667, 0.1761], ["C", 0.3333, 0.1667, 0.1761], ["C", 0.5, 0.5, 0.1761], ["C", 0.6667, 0.8333, 0.1761], ["C", 0.5, 1.0, 0.1761], ["C", 0.6667, 0.3333, 0.1761], ["C", 0.8333, 0.6667, 0.1761], ["C", 0.8333, 0.1667, 0.1761], ["Si", 1.0, 0.5, 0.2169], ["Si", 0.1667, 0.8333, 0.2169], ["Si", 0.0, 0.0, 0.2169], ["Si", 0.1667, 0.3333, 0.2169], ["Si", 0.3333, 0.6667, 0.2169], ["Si", 0.3333, 0.1667, 0.2169], ["Si", 0.5, 0.5, 0.2169], ["Si", 0.6667, 0.8333, 0.2169], ["Si", 0.5, 1.0, 0.2169], ["Si", 0.6667, 0.3333, 0.2169], ["Si", 0.8333, 0.6667, 0.2169], ["Si", 0.8333, 0.1667, 0.2169], ["C", 0.1667, 0.6667, 0.2304], ["C", 0.3333, 0.0, 0.2304], ["C", 0.1667, 0.1667, 0.2304], ["C", 0.3333, 0.5, 0.2304], ["C", 0.5, 0.8333, 0.2304], ["C", 0.5, 0.3333, 0.2304], ["C", 0.6667, 0.6667, 0.2304], ["C", 0.8333, 0.0, 0.2304], ["C", 0.6667, 0.1667, 0.2304], ["C", 0.8333, 0.5, 0.2304], ["C", 0.0, 0.8333, 0.2304], ["C", 0.0, 0.3333, 0.2304], ["H", 0.1667, 0.6667, 0.2535], ["H", 0.3333, 0.0, 0.2535], ["H", 0.1667, 0.1667, 0.2535], ["H", 0.3333, 0.5, 0.2535], ["H", 0.5, 0.8333, 0.2535], ["H", 0.5, 0.3333, 0.2535], ["H", 0.6667, 0.6667, 0.2535], ["H", 0.8333, 0.0, 0.2535], ["H", 0.6667, 0.1667, 0.2535], ["H", 0.8333, 0.5, 0.2535], ["H", 0.0, 0.8333, 0.2535], ["H", 0.0, 0.3333, 0.2535], ["O", 0.096, 0.1108, 0.6745], ["Ta", 0.239, 0.5674, 0.821], ["Ta", 0.8061, 0.6716, 0.8147], ["O", 0.6851, 0.3461, 0.9654], ["Ta", 0.0068, 0.2272, 0.7851], ["O", 0.6798, 0.8226, 0.6249], ["O", 0.8968, 0.5569, 0.7268], ["O", 0.6538, 0.5051, 0.8352], ["O", 0.3, 0.8996, 0.7932], ["O", 0.4906, 0.5793, 0.9164], ["O", 0.1292, 0.3654, 0.814], ["O", 0.6528, 0.9519, 0.8589], ["O", 0.6103, 0.3455, 0.7512], ["O", 0.0086, 0.7905, 0.8179], ["O", 0.7467, 0.274, 0.9122], ["Ta", 0.16, 0.5408, 0.9369], ["O", 0.7847, 0.7983, 0.8425], ["Ta", 0.9396, 0.1415, 0.658], ["O", 0.1737, 0.3528, 0.964], ["O", 0.0095, 0.3287, 0.6726], ["O", 0.9992, 0.0109, 0.6259], ["Ta", 0.6372, 0.0688, 0.7089], ["O", 0.1537, 0.2575, 0.7611], ["Ta", 0.4386, 0.6775, 0.7057], ["O", 0.454, 0.8608, 0.683], ["O", 0.2145, 0.4366, 0.914], ["O", 0.6692, 0.8107, 0.9642], ["O", 0.7454, 0.8225, 0.9093], ["O", 0.8777, 0.8319, 0.668], ["Ta", 0.4021, 0.8493, 0.7647], ["O", 0.4885, 0.9996, 0.9643], ["O", 0.0869, 0.606, 0.8264], ["O", 0.1548, 0.8505, 0.6263], ["O", 0.553, 0.1716, 0.8648], ["O", 0.7288, 0.7301, 0.7853], ["O", 0.4855, 0.0125, 0.739], ["La", 0.9123, 0.0727, 0.9311], ["O", 0.8457, 0.1608, 0.6251], ["O", 0.7622, 0.2326, 0.7278], ["O", 0.2843, 0.724, 0.9154], ["O", 0.4084, 0.2967, 0.9039], ["Ta", 0.4494, 0.4059, 0.8315], ["Ta", 0.6819, 0.6705, 0.6484], ["O", 0.3219, 0.6755, 0.6267], ["Ta", 0.3461, 0.9048, 0.9355], ["O", 0.5757, 0.8709, 0.7782], ["Ta", 0.6737, 0.6722, 0.9361], ["Ta", 0.33, 0.8461, 0.6537], ["O", 0.3955, 0.5454, 0.8421], ["O", 0.2308, 0.9561, 0.8574], ["O", 0.0736, 0.8282, 0.6924], ["O", 0.3096, 0.6491, 0.7865], ["Ta", 0.8796, 0.6958, 0.7027], ["O", 0.3292, 0.7561, 0.8446], ["Ta", 0.2424, 0.1174, 0.8854], ["La", 0.4829, 0.7391, 0.8829], ["O", 0.1688, 0.6728, 0.6677], ["Ta", 0.1999, 0.8249, 0.8291], ["O", 0.6265, 0.8789, 0.7234], ["Ta", 0.8029, 0.4126, 0.7555], ["Ta", 0.7273, 0.8573, 0.7559], ["O", 0.168, 0.3555, 0.6262], ["Ta", 0.0853, 0.945, 0.6585], ["O", 0.3277, 0.1706, 0.6256], ["O", 0.4864, 0.5829, 0.7336], ["O", 0.0013, 0.9961, 0.9649], ["O", 0.4965, 0.4971, 0.9643], ["O", 0.8188, 0.7818, 0.7296], ["O", 0.8264, 0.535, 0.7872], ["O", 0.3368, 0.2129, 0.963], ["O", 0.292, 0.0093, 0.9123], ["O", 0.4703, 0.9799, 0.6256], ["O", 0.4179, 0.3755, 0.7938], ["Ta", 0.8138, 0.4425, 0.934], ["O", 0.8364, 0.1682, 0.9648], ["O", 0.7289, 0.5385, 0.9167], ["O", 0.5831, 0.152, 0.6796], ["O", 0.8291, 0.6662, 0.6237], ["O", 0.1923, 0.8382, 0.9633], ["O", 0.91, 0.3257, 0.7746], ["O", 0.0354, 0.0287, 0.8721], ["O", 0.3028, 0.0058, 0.6678], ["Ta", 0.4732, 0.2128, 0.6564], ["O", 0.3099, 0.6542, 0.9655], ["O", 0.5268, 0.9629, 0.909], ["O", 0.0039, 0.5368, 0.9154], ["O", 0.5811, 0.7014, 0.6782], ["O", 0.735, 0.5648, 0.6781], ["O", 0.5258, 0.5229, 0.6257], ["O", 0.0136, 0.4966, 0.6253], ["O", 0.3246, 0.7247, 0.733], ["O", 0.8153, 0.6539, 0.9642], ["O", 0.4402, 0.3111, 0.6833], ["La", 0.3961, 0.3429, 0.7413], ["O", 0.6276, 0.3153, 0.6275], ["O", 0.7891, 0.0585, 0.683], ["Ta", 0.8634, 0.0016, 0.8539], ["Ta", 0.3355, 0.352, 0.935], ["O", 0.1604, 0.1744, 0.9166], ["O", 0.8654, 0.1482, 0.88], ["O", 0.9245, 0.0915, 0.8184], ["O", 0.2924, 0.5273, 0.6837], ["Ta", 0.1517, 0.4959, 0.6524], ["Ta", 0.6573, 0.1145, 0.8841], ["O", 0.9897, 0.4911, 0.9656], ["O", 0.8729, 0.0378, 0.7631], ["O", 0.3167, 0.2392, 0.8509]]}, "definitions": "The barrier for holes is the channel's valence edge less the insulator's, and that for electrons is the insulator's conduction edge less the channel's. By our own rule, the glass's valence edge passes over one filled level for every 20 anions, which in oxides usually puts it 0.2 to 0.7 eV under the highest, and with nitrogen can put it further. Its conduction edge passes over up to as many empty levels that are spread over fewer than ten atoms.", "run_times": ["r²SCAN and HSE06 on the channel's crystal (8 atoms): 8 s on 16 vCPUs (Intel Xeon).", "melt, quench and vibrations of the glass with PET-MAD, 6 runs (102 atoms): 1,970 to 2,643 s each on 4 vCPUs (AMD EPYC).", "r²SCAN relaxation of the glass in the DFT code, 6 runs (102 atoms): 142 to 890 s each on 16 vCPUs (AMD EPYC, Intel Xeon).", "levels of the glass in the DFT code, once with HSE06 and twice with dielectric-dependent PBE0, 6 runs (102 atoms): 246 to 553 s each on 16 vCPUs (AMD EPYC).", "melt and quench of the insulator on the channel with PET-MAD, 10 runs (275 atoms): 1,286 to 1,705 s each on 16 vCPUs (AMD EPYC).", "r²SCAN relaxation of the stack in the DFT code, 10 runs (371 atoms): 244 to 424 s each on 16 vCPUs (AMD EPYC, Intel Xeon)."]}